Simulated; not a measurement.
{"formula": "TiFe4Si3", "space_group": "P4/mmm", "property": "Seebeck coefficient against doping and temperature", "of": {"carriers": "electrons"}, "method": {"name": "Boltzmann equation at a constant relaxation time, on r²SCAN's bands with spin–orbit coupling", "program": "The DFT code and BoltzTraP2 26.3.1", "known_error": "In our tests on six undoped semimetals at 300 K, it had the wrong sign in four, and missed the measured coefficients by 9 to 177 μV/K. In later tests with the DFT code on ScAs and WSi₂, whose bands overlap by over 1 eV, it had the right signs, and missed their small coefficients by up to 7 μV/K. In our tests on 18 doped crystals with gaps under 1 eV in r²SCAN, it missed 76 measured coefficients by 24 μV/K in the median, and nine in ten by under 100."}, "notes": ["BoltzTraP2 interpolated the bands from 318 k-points that symmetry leaves distinct, and misses further points near the edges by about 1 meV.", "In an intermetallic compound of a transition metal, HSE06 can make the gap far too wide.", "The undoped values hang on the gap, and the coefficient above all on the assumption that electrons and holes have the same relaxation time.", "Each mass is that of one parabolic band with as many electrons and the same conductivity or Seebeck coefficient. Those are of the electrons alone, and count the undoped crystal's own among them.", "The values without an axis are for grains of all orientations side by side.", "While one sign of carrier conducts, the coefficient depends on how the relaxation time changes with energy, and not on its length. The second set of values has scattering in proportion to the density of states, which in doped crystals missed measurements by more, nearly always falling short, and sometimes had the wrong sign.", "Doping only moves the Fermi level in the static crystal's bands, which is crude at 10²¹ per cm³. Phonon drag and polarons are left out, and whether the crystal can be so doped or so heated isn't calculated.", "The remaining notes are on the crystal's structure and ground state.", "In an intermetallic compound, boride, carbide or silicide of a transition metal, the gap in r²SCAN can be too wide as well as too narrow."], "caution": "Some of these results are doubtful; see the notes after them.", "structure": {"cell": {"a": 3.924, "c": 5.552}, "sites": [["Ti", "1a", 0, 0, 0], ["Fe", "4i", 0, 0.5, 0.2594], ["Si", "1b", 0, 0, 0.5], ["Si", "1c", 0.5, 0.5, 0], ["Si", "1d", 0.5, 0.5, 0.5]], "relaxed_in": "r²SCAN", "starting_structure": "a guess, made by putting other elements into another crystal's structure, and relaxing or resizing it with learned potentials"}, "values": {"net_doping_per_cm3": [1e+18, 1e+19, 1e+20, 1e+21], "seebeck_coefficient_microvolt_per_K": {"300 K": [193, -89, -385, -203], "600 K": [152, 144, 0, -246], "900 K": [129, 127, 102, -167]}, "seebeck_coefficient_with_scattering_by_density_of_states_microvolt_per_K": {"300 K": [208, 272, 121, -165], "600 K": [132, 136, 174, 90], "900 K": [116, 117, 128, 173]}, "seebeck_coefficient_by_axis_microvolt_per_K": {"a": {"300 K": [219, -31, -377, -200], "600 K": [176, 170, 53, -239], "900 K": [151, 150, 133, -130]}, "c": {"300 K": [38, -314, -403, -210], "600 K": [-30, -50, -232, -263], "900 K": [-69, -75, -128, -264]}}, "conductivity_over_relaxation_time_1e18_per_ohm_m_s": {"300 K": [0.33, 0.23, 1.0, 10], "600 K": [4.3, 4.1, 3.1, 10], "900 K": [13, 13, 11, 12]}, "conductivity_over_relaxation_time_by_axis_1e18_per_ohm_m_s": {"a": {"300 K": [0.42, 0.27, 1.1, 11], "600 K": [5.8, 5.4, 3.8, 10], "900 K": [17, 17, 14, 13]}, "c": {"300 K": [0.14, 0.14, 0.9, 9.6], "600 K": [1.5, 1.5, 1.7, 9.7], "900 K": [3.8, 3.8, 4.0, 9.6]}}, "undoped_seebeck_coefficient_microvolt_per_K": {"300 K": 214, "600 K": 153, "900 K": 129}, "undoped_seebeck_coefficient_with_scattering_by_density_of_states_microvolt_per_K": {"300 K": 199, "600 K": 132, "900 K": 116}, "undoped_seebeck_coefficient_by_axis_microvolt_per_K": {"a": {"300 K": 235, "600 K": 177, "900 K": 151}, "c": {"300 K": 84, "600 K": -28, "900 K": -69}}, "undoped_conductivity_over_relaxation_time_1e18_per_ohm_m_s": {"300 K": 0.36, "600 K": 4.4, "900 K": 13}, "undoped_conductivity_over_relaxation_time_by_axis_1e18_per_ohm_m_s": {"a": {"300 K": 0.46, "600 K": 5.8, "900 K": 17}, "c": {"300 K": 0.15, "600 K": 1.5, "900 K": 3.8}}, "undoped_carriers_of_each_sign_per_cm3": {"300 K": 3.6e+18, "600 K": 5e+19, "900 K": 1.7e+20}, "fermi_level_above_the_conduction_band_bottom_eV": {"300 K": [-0.13, -0.11, -0.05, 0.02], "600 K": [-0.19, -0.18, -0.14, -0.03], "900 K": [-0.24, -0.23, -0.21, -0.09]}, "conductivity_mass_in_electron_masses": {"300 K": [2.9, 2.9, 2.8, 2.7], "600 K": [2.8, 2.8, 2.8, 2.8], "900 K": [3.1, 3.1, 3.1, 3.2]}, "seebeck_mass_in_electron_masses": {"300 K": [10, 10, 10, 9.9], "600 K": [8.4, 8.4, 8.4, 8.1], "900 K": [7.4, 7.4, 7.4, 7.3]}, "highest_power_factor_over_relaxation_time_1e10_W_per_m_K2_s": {"300 K": 42, "600 K": 62, "900 K": 32}, "doping_at_that_power_factor_per_cm3": {"300 K": 1e+21, "600 K": 1e+21, "900 K": 1e+21}, "seebeck_coefficient_at_that_power_factor_microvolt_per_K": {"300 K": -203, "600 K": -246, "900 K": -167}, "gap_of_these_bands_eV": 0.15}, "ground_state": {"method": "r²SCAN", "program": "dft", "energy_above_hull_meV_per_atom": 0, "magnetic_order": "none"}, "notes_on_the_results": {"notes": ["The undoped crystal's own electrons and holes change the coefficient by 10 μV/K or more up to 10²⁰ per cm³ at 300 K, up to 10²¹ at 600 K and up to 10²¹ at 900 K, and the second set's often at heavier doping and lower temperature too. Those values, of which some even have their sign reversed, hang on the gap, and on giving electrons and holes the same relaxation time. HSE06 gives these bands a gap of 1.10 eV.", "The bands have a gap of 0.15 eV, against a gap of 0.17 eV without spin–orbit coupling. A narrow gap or an overlap can change much with the method, and these results with it.", "Within 0.3 eV of their bottom, the conduction bands have minima at Γ (one valley), at M (one valley, shared by 2 bands, 0.01 eV higher), at Z (one valley, 0.04 eV higher) and at Γ (one valley, 0.08 eV higher). Valleys with a barrier of under 15 meV between them count as one.", "The highest power factor is sought among the dopings of 10¹⁷ to 10²¹ per cm³ that give the coefficient the carriers' own sign, and leave the Fermi level within 0.5 eV of the gap. At 300, 600 and 900 K it is still rising at one of those limits."]}, "run_times": {"this_property": ["r²SCAN+SOC single point with band energies, 4 runs (8 atoms, 216 k-points): from 9 s (bands at 60 k-points) to 12 s (bands at 34 k-points) on 16 vCPUs (AMD EPYC), summing to 42 s.", "BoltzTraP2, band interpolation and Boltzmann transport (8 atoms, 13 bands, 318 irreducible k-points): 28 s on 4 vCPUs (Intel Xeon).", "BoltzTraP2, band interpolation and search for valleys (8 atoms, 13 bands, 318 irreducible k-points): 24 s on 4 vCPUs (Intel Xeon).", "Together these used 15 vCPU-minutes."]}}